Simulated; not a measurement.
{"formula": "WMoS4", "space_group": "P-3m1", "property": "point defect", "of": {"defect": "W vacancy"}, "method": {"name": "HSE06 supercell at one k-point, with the atoms held where r²SCAN+rVV10 left them after a search in PBEsol, and corrected for its size", "program": "VASP 6.6.1, with our DFT code for the band gap and the permittivities, and pydefect 0.10.1 for the correction", "known_error": "This sort of defect wasn't checked systematically, but donors' levels deeper than 0.1 eV were 0.3 eV from measured ones on average, and anion vacancies' 0.5 eV."}, "notes": ["Charges from +2 to −4 were calculated, in a supercell of 108 atoms whose images lie 9.5 Å apart. There, at one mean-value k-point, away from Γ, VASP relaxed 44 defect structures with PBEsol, and then, with r²SCAN+rVV10, the best at each charge that the defect held. A relaxation stops, often at its first step in the second functional, once it is predicted to gain under 4 meV more in the first or 8 meV in the second, and that gain is counted. One that runs out of steps may have up to 50 meV left. The size correction (after Kumagai and Oba) uses a static permittivity of 5.6 to 14.0 by axis."], "caution": "Some of these results are doubtful; see the notes after them.", "structure": {"cell": {"a": 3.172, "c": 24.925}, "sites": [["W", "2d", "1/3", "2/3", 0.1253], ["Mo", "2d", "1/3", "2/3", 0.6247], ["S", "2d", "1/3", "2/3", 0.3128], ["S", "2d", "1/3", "2/3", 0.4377], ["S", "2d", "1/3", "2/3", 0.8121], ["S", "2d", "1/3", "2/3", 0.9374]], "relaxed_in": "r²SCAN+rVV10", "starting_structure": "a calculated one from the Alexandria database"}, "values": {"host_band_gap_eV": 1.35, "stable_charges": [0, -1, -2], "transition_levels": [{"charges": "0/-1", "above_valence_band_eV": 0.42, "below_conduction_band_eV": 0.93}, {"charges": "-1/-2", "above_valence_band_eV": 0.99, "below_conduction_band_eV": 0.36}]}, "ground_state": {"method": "r²SCAN+rVV10", "program": "our DFT code", "energy_above_hull_meV_per_atom": 0, "magnetic_order": "none"}, "notes_on_the_results": {"notes": ["VASP then ran HSE06 on three of the defect's structures and on the perfect cell, with the atoms held. Those are the states that were stable in r²SCAN or might become so, and the hybrid hasn't tested any other charge. The valence-band top is the perfect cell's highest level, moved by r²SCAN's step from its k-point to the true top, and the gap of 1.3 eV is HSE06's by our DFT code. These values leave out spin–orbit coupling, which narrows the ground state's gap by 0.02 eV.", "As the Fermi level rises through the gap, the defect's charge goes from 0 to −1, then −2. (0/−1) lies 0.42 eV above the valence-band top and 0.93 eV below the conduction-band bottom. (−1/−2) lies 0.99 eV above the valence-band top and 0.36 eV below the conduction-band bottom. No positive state was found to be stable in the gap.", "Counting from the valence-band top, the study from r²SCAN+rVV10's energies, in the same gap, has (0/−1) at 0.40 eV; (−1/−2) at 0.70 eV.", "At a charge of −2, its 6 nearest S (at first 2.41 Å away) move by up to 0.1 Å outwards and 0.1 Å inwards. At a charge of −1, with one unpaired electron and 77% of the atoms' spin on four W, its 6 nearest S (at first 2.41 Å away) move by under 0.05 Å on average. At a charge of 0, its 6 nearest S (at first 2.41 Å away) move by under 0.05 Å on average.", "At a charge of −2 or above, the vacancy's holes can bond the anions around it in many ways. So further starting structures brought those anions together, or moved one towards the empty site. The most promising new structures, if any, were also relaxed in r²SCAN+rVV10, and count where it finds them clearly lower. A still lower one isn't ruled out. Not every starting structure settled in the search for a distortion that traps a hole at a charge of −2, so a lower state at a charge of −1 may have been missed.", "In r²SCAN another spin lay about as low at a charge of 0 and −1. The hybrid wasn't run with that spin, so such a charge may be more stable than it seems here.", "The remaining notes are on the crystal's structure and ground state.", "The crystal's relaxation moved far from the starting structure.", "At its size, the gap in r²SCAN+rVV10 is typically 20 to 40% too narrow, by our tests, and can be under half the real one."]}, "run_times": {"this_property": ["Our DFT code, r²SCAN single point, 2 runs (12 atoms): 4 s (49 k-points) and 21 s (225 k-points) on 4 vCPUs.", "Our DFT code, r²SCAN single point with band energies (12 atoms, 144 k-points, bands at 122 k-points): 8 s on 16 vCPUs (AMD EPYC).", "Our DFT code, r²SCAN single point with band energies, 3 runs (12 atoms, 144 k-points): from 6 s (bands at 21 k-points) to 20 s (bands at 17 k-points) on 4 vCPUs, summing to 34 s.", "Our DFT code, HSE06 single point with band energies (12 atoms, 144 k-points, bands at 1 k-point): 1.9 min on 16 vCPUs (AMD EPYC).", "Our DFT code, HSE06 single point (12 atoms, 144 k-points): 61 s on 16 vCPUs (AMD EPYC).", "Our DFT code, r²SCAN DFPT Γ-point phonons, permittivity and Born charges with their ground state (12 atoms, 144 k-points, further k-points of its own for the field's response): 44 s on 16 vCPUs (AMD EPYC).", "pydefect, finite-size charge corrections, 38 runs: 2 to 5 s each on 4 vCPUs, summing to 1.8 min.", "Its runs, timed or not, include those on the perfect crystal, and the semilocal search for the defect's structures."]}}